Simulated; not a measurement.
{"formula": "RbHoSe4", "space_group": "P4/nbm", "property": "refractive index and optical absorption", "method": {"name": "r²SCAN+rVV10 by independent particles, moved to HSE06's gap, without excitons, local fields, phonons or spin–orbit coupling", "program": "our DFT code", "known_error": "We have no test with 4f electrons held in the core, and in our tests on 54 other crystals with direct gaps over 1.2 eV, it missed the refractive index measured below the gap by 3% on average."}, "notes": ["Local fields, which are strong in a molecule or a molecular ion, would lower the index most along its bonds, and can halve the birefringence. The 4f electrons of Ho are held in the core, so every transition from or to them is missing, and the real crystal can absorb light below these onsets.", "The onsets share the error of HSE06's gap. In our tests on six semiconductors with 4f electrons in the core, HSE06's gap was narrower than the measured one, mostly an edge of absorption, by 0.35 eV on average and by up to 0.6.", "The remaining notes are on the crystal's structure and ground state.", "Ho is calculated as trivalent, with its 4f electrons held in the core, so their moment and levels are left out. Its PAW file is pslibrary's, regenerated with an added f projector that was set by agreement with VASP."], "caution": "The crystal's structure or ground state is in some doubt; see the notes after the results.", "structure": {"origin_choice": 2, "cell": {"a": 6.227, "c": 8.477}, "sites": [["Rb", "2a", 0.25, 0.25, 0], ["Ho", "2b", 0.25, 0.25, 0.5], ["Se", "8m", 0.1136, 0.8864, 0.3005]], "relaxed_in": "r²SCAN+rVV10", "starting_structure": "a calculated one, made by putting other elements into a structure from the Materials Project or the Crystallography Open Database and relaxing it with the learned potential PET-OMat"}, "values": {"refractive_index_at_long_wavelengths": 2.59, "electronic_permittivity": 6.73, "refractive_index_at_589_nm": 2.88, "refractive_index_at_589_nm_by_polarisation": {"across c": 3.12, "along c": 2.33}, "birefringence_at_long_wavelengths": 0.56, "birefringence_at_589_nm": 0.786, "abbe_number": null, "onset_of_direct_absorption_at_1_per_μm_eV": 2.42, "onset_above_band_gap_eV": 1.21, "onset_of_direct_absorption_at_10_per_μm_eV": 2.7, "direct_absorption_at_589_nm_per_μm": 0, "efficiency_of_an_ideal_solar_cell_0.5_μm_thick_by_direct_absorption_percent": 6.0}, "ground_state": {"method": "r²SCAN+rVV10", "program": "our DFT code", "energy_above_hull_meV_per_atom": 0, "magnetic_order_without_4f_moments": "none"}, "notes_on_the_results": {"notes": ["Every transition is moved up by 0.50 eV, which makes the least direct gap 2.09 eV, as in HSE06. The band gap in HSE06 is 1.21 eV, and without phonons nothing is absorbed between the two.", "The transition across r²SCAN+rVV10's least direct gap, at Γ, is forbidden or nearly so: its Kane energy 2|p|²/m is under 0.01 eV. The first transition at that point whose mean Kane energy is 1 eV or more lies 1.79 eV higher.", "Direct absorption that is under 1 per μm, but can still matter in a thick piece, begins at the least direct gap of 2.09 eV.", "Some polarisation reaches 1 per μm at 2.40 eV, and at 2.61 eV all of them do, a spread of 0.21 eV. By axis, it is first reached at 2.40 eV across c and 2.61 eV along c.", "Up to 9 eV, the mean ε₂, smoothed by 0.1 eV, has peaks of 4.4 at 3.2 eV, 11 at 4.3 eV and 7.4 at 6.7 eV.", "The mean index rises by 0.4063 from 656 to 486 nm, for an Abbe number of 4.6, which doesn't count, since the crystal absorbs at or near those wavelengths.", "Sunlight (AM1.5G) offers 39.3 mA/cm² above the band gap of 1.21 eV, of which a film 500 nm thick on a mirror, with no reflection at its front, absorbs 7.4 by direct transitions. With only the radiative loss of a perfect absorber with that gap, a film's efficiency would be 6.0%. With so indirect a gap a real film also absorbs with a phonon's help, as silicon does, and could be far more efficient.", "The remaining notes are on the crystal's structure and ground state.", "At its size, the gap in r²SCAN+rVV10 is typically 20 to 40% too narrow, by our tests, and can be under half the real one."]}, "run_times": {"this_property": ["Our DFT code, HSE06 single point with band energies (12 atoms, 54 k-points, bands at 6 k-points): 4.4 min on 16 vCPUs (Intel Xeon).", "Our DFT code, r²SCAN+rVV10 single point with independent-particle optics (12 atoms, 96 k-points, 48-point k-mesh for the optics, 153 bands, k·p interpolation between the k-points): 2.1 min on 4 vCPUs (Intel Xeon).", "Our DFT code, r²SCAN+rVV10 single point with independent-particle optics (12 atoms, 96 k-points, 1 k-point for the optics, 33 empty bands): 52 s on 4 vCPUs (Intel Xeon).", "Together these used 82 vCPU-minutes."]}}